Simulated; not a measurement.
{"formula": "Th2CmO6", "space_group": "P-3m1", "property": "electric field gradients and quadrupole couplings", "method": {"name": "r²SCAN", "program": "dft", "known_error": "In our tests on 74 crystals, none a known magnet or with a U, 83 quadrupole couplings lay typically 10% from the measured ones, but small ones can be far off, and in four salts with nearly degenerate d orbitals Fe's Mössbauer splittings were mostly 1.6 to 3 times too large."}, "notes": ["The gradients are for atoms at rest. Vzz is the tensor's principal value of largest size. A coupling is the size of eQVzz/h, for the isotope's tabulated quadrupole moment Q (Stone, IAEA, INDC(NDS)-0833, 2021). A site's number counts its element's sites in the structure's order.", "Spin–orbit coupling is left out, which can move the gradients at and beside Th and Cm. In our tests it moved some heavy elements' by next to nothing, and Bi's in Bi₂Se₃ by over half.", "We haven't compared a gradient at Th with measurement, so the known error doesn't cover it.", "The gradients are those of the magnetic state, whose order, uneven filling of the orbitals or slight distortion can give a site a gradient or an asymmetry that the structure's symmetry forbids. Where it makes a site's atoms differ, the largest is given. An NQR line leaves out the hyperfine field of that order, which would split it.", "The remaining notes are on the crystal's structure and ground state.", "Nearly all the compounds of Cm from which the hull is built are copies of like elements' compounds, so a missing competing phase is likelier than usual.", "A partly filled 5f shell has several states in r²SCAN, and a calculation can end in one that is up to 0.1 eV per atom above the lowest, with another gap and another ranking of the magnetic orders.", "The ground state's moments on curium are the spins alone, without the orbital moments that spin–orbit coupling brings. The real moments on curium, and their order, may be quite different, or they may vanish.", "r²SCAN can choose the wrong magnetic order in a metal."], "caution": "Some of these results are doubtful; see the notes after them.", "structure": {"cell": {"a": 3.922, "c": 9.597}, "sites": [["Th", "2d", "1/3", "2/3", 0.3296], ["Cm", "1a", 0, 0, 0], ["O", "2c", 0, 0, 0.2448], ["O", "2d", "1/3", "2/3", 0.0769], ["O", "2d", "1/3", "2/3", 0.5847]], "relaxed_in": "r²SCAN", "starting_structure": "a guess, made by putting other elements into another crystal's structure, with its cell estimated from like compounds, by learned potentials and a fit to DFT's volumes"}, "values": {"sites": {"Th": {"Vzz_1e21_V_per_m2": 3.04, "asymmetry": 0.0, "isotope": "229Th", "quadrupole_coupling_size_MHz": 229, "highest_NQR_line_MHz": 68.6}, "Cm": {"Vzz_1e21_V_per_m2": null}, "O1": {"Vzz_1e21_V_per_m2": 1.68, "asymmetry": 0.0, "Vzz_axis": "along c (towards a neighbouring Cm)", "isotope": "17O", "quadrupole_coupling_size_MHz": 1.04, "highest_NQR_line_MHz": 0.311}, "O2": {"Vzz_1e21_V_per_m2": -3.23, "asymmetry": 0.0, "Vzz_axis": "along c (towards a neighbouring Th)", "isotope": "17O", "quadrupole_coupling_size_MHz": 2.0, "highest_NQR_line_MHz": 0.6}, "O3": {"Vzz_1e21_V_per_m2": 0.15, "asymmetry": 0.0, "Vzz_axis": "along c (towards a neighbouring Th)", "isotope": "17O", "quadrupole_coupling_size_MHz": 0.09, "highest_NQR_line_MHz": 0.027}}}, "ground_state": {"method": "r²SCAN", "program": "dft", "energy_above_hull_meV_per_atom": 16, "magnetic_order": "ferromagnetic", "kind_of_order_is_decided_in_this_method": false}, "notes_on_the_results": {"notes": ["In 10²¹ V/m², Vzz comes out as −5.88 (asymmetry 0.00) at Cm. That isn't given as a value, since the f shell may be partly filled, and this calculation can't be relied on for which of its orbitals are filled.", "By Löwdin's projections, O1's p orbital along the axis of Vzz holds 1.61 electrons, and the two across it 1.64 each on average; O2's p orbital along the axis of Vzz holds 1.66 electrons, and the two across it 1.59 each on average; O3's p orbital along the axis of Vzz holds 1.63 electrons, and the two across it 1.63 each on average. These counts move charge from anions to cations, so they compare only between sites with like neighbours, and to about 0.03 electron. In our tests an imbalance of under 0.2 electron followed the gradient poorly.", "At Th, a coarser mesh of k-points may change the gradient by up to a quarter, or by 0.04 × 10²¹ V/m² where it is small.", "The remaining notes are on the crystal's structure and ground state.", "The magnetic order is undecided, since the lowest states are too close to rank with confidence.", "r²SCAN puts the filled 5f levels of curium too high and the empty ones too low, which can close a gap, and then makes its magnetic order unreliable. Such salts are usually insulators, so the real crystal may well have a gap."]}, "run_times": {"this_property": ["r²SCAN single point with electric field gradients, 2 runs (9 atoms, spin-polarised): 46 s (1,792 k-points) and 92 s (3,087 k-points) on 16 vCPUs (Intel Xeon).", "r²SCAN single point (9 atoms, 1,152 k-points, spin-polarised): 65 s on 16 vCPUs (Intel Xeon).", "Together these used 54 vCPU-minutes."]}}